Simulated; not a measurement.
{"formula": "C2H9GaN2", "space_group": "Cc", "property": "relaxed structure and formation energy", "method": {"name": "r²SCAN+rVV10", "program": "dft", "known_error": "On molecular and organic crystals with hydrogen in our tests, none with a Hubbard U, it put 14 formation energies 0.1 eV per atom below their measured enthalpies, and made volumes 5% too small, on average. Its competing phases and elements may have used any of our builds. Put on one zero, their energies agreed within 0.13 meV per atom in nine of ten, but about one magnetic run in fifty ended in another state."}, "notes": ["The hull is built from a list of measured and predicted phases of these elements, in the same method. Most of those were relaxed by a learned potential and then loosely by DFT, which in a few left the potential's cell as it was.", "The formation energy leaves out zero-point energy, which matters with so much hydrogen, and in our tests those of compounds rich in N–H bonds lay 0.06 to 0.19 eV per atom below their measured enthalpies.", "The cohesive energy is relative to free atoms, and not to free molecules.", "An organic compound can lie far above the hull and still keep, since its bonds change only over high barriers.", "The groups are judged by their atoms' distances, and leave out bonds to metals.", "A label such as N1 counts that element's sites, in the structure's order.", "Our list of phases has no other structure of this formula, so none was compared.", "In a crystal of molecules, the gap in r²SCAN+rVV10 was typically 35 to 45% narrower than by G₀W₀ in our tests."], "values": {"formation_energy_eV_per_atom": -0.074, "energy_above_hull_meV_per_atom": 270, "cohesive_energy_eV_per_atom": 3.58, "band_gap_eV": 4.25, "gap_is_direct": false, "least_direct_gap_eV": 4.27, "density_g_per_cm3": 1.74, "volume_Å3_per_atom": 8.93, "magnetic_order": "none", "covalent_groups_of_non_metals_per_formula_unit": {"C2H7N2": 1}, "dimensions_of_bonding": 0, "is_polar": true, "nearest_neighbours_Å": {"N–H": 1.03, "H–C": 1.09, "N–N": 1.44, "H–Ga": 1.55}, "neighbours": {"N1 and N4": "1 N at 1.44 to 1.45 Å and 2 C at 1.46 Å", "N2 and N3": "1 H at 1.03 to 1.04 Å, 1 N at 1.44 to 1.45 Å and 2 Ga at 1.99 to 2.02 Å", "H1": "1 N at 1.04 Å, facing 1 N at 2.08 Å (N–H···N 166°)", "H2, H3, H4, H5, H7, H8, H9, H10, H14, H15, H17 and H18": "1 C at 1.09 to 1.10 Å", "H6": "1 N at 1.03 Å", "H11, H12, H13 and H16": "1 Ga at 1.55 Å", "Ga1 and Ga2": "2 H at 1.55 Å (124 to 125° apart) and 2 N at 1.99 to 2.02 Å (N–Ga–N 87 to 88°) [GaH₂N₂, with angles of 87 to 125°]", "C1, C2, C3 and C4": "3 H at 1.09 to 1.10 Å and 1 N at 1.46 Å"}, "shortest_distances_of_other_pairs_Å": {"Ga–Ga": 2.9}, "lowest_mixture_of_other_formulas": [{"formula": "CH4", "space_group": "I-43m", "share_of_atoms": 0.536, "formation_energy_eV_per_atom": -0.258, "structure_is_from": "the Materials Project"}, {"formula": "NH3", "space_group": "P2_13", "share_of_atoms": 0.286, "formation_energy_eV_per_atom": -0.365, "structure_is_from": "the Materials Project"}, {"formula": "GaN", "space_group": "P6_3mc", "share_of_atoms": 0.143, "formation_energy_eV_per_atom": -0.713, "structure_is_from": "the Materials Project"}, {"formula": "C", "share_of_atoms": 0.036}], "energy_above_that_mixture_meV_per_atom": 270}, "measured": ["Measured at 173 K: a = 6.858 Å, b = 19.607 Å, c = 8.098 Å and β = 95.32° (Luo and Gladfelter, Chemical Communications, 2000; COD 7110886). The relaxed volume is 7.8% smaller. In the measured cell, the relaxed fractional coordinates put every atom but H within 0.09 Å of its measured place, and every H within 0.35 Å. A measured place of H is often rough, above all where it was found with X-rays, which hardly see H and put it too near the atom that it is bonded to.", "Measured: volume 9.68 Å³/atom (173 K, diffraction)."], "structure": {"cell": {"a": 6.629, "b": 19.322, "c": 7.83, "beta": 94.22}, "sites": [["N", "4a", 0, 0.0183, 0], ["N", "4a", 0.0467, 0.0398, 0.3926], ["N", "4a", 0.1616, 0.174, 0.4826], ["N", "4a", 0.1937, 0.2295, 0.3644], ["H", "4a", 0.032, 0.0238, 0.2661], ["H", "4a", 0.077, 0.3277, 0.3046], ["H", "4a", 0.0747, 0.3059, 0.5261], ["H", "4a", 0.103, 0.119, 0.0499], ["H", "4a", 0.1126, 0.093, 0.8315], ["H", "4a", 0.1832, 0.193, 0.6054], ["H", "4a", 0.1906, 0.4959, 0.9957], ["H", "4a", 0.2911, 0.06, 0.9928], ["H", "4a", 0.2564, 0.4168, 0.5393], ["H", "4a", 0.2567, 0.4489, 0.3254], ["H", "4a", 0.2747, 0.3766, 0.0914], ["H", "4a", 0.3074, 0.3437, 0.7547], ["H", "4a", 0.393, 0.0592, 0.6348], ["H", "4a", 0.4213, 0.2974, 0.3054], ["H", "4a", 0.398, 0.2329, 0.8723], ["H", "4a", 0.4429, 0.0889, 0.2969], ["H", "4a", 0.4388, 0.2709, 0.5242], ["H", "4a", 0.5048, 0.2123, 0.3606], ["Ga", "4a", 0.315, 0.085, 0.4542], ["Ga", "4a", 0.3939, 0.3731, 0.9288], ["C", "4a", 0.0534, 0.2857, 0.3942], ["C", "4a", 0.1339, 0.0758, 0.9658], ["C", "4a", 0.2889, 0.4618, 0.4616], ["C", "4a", 0.4017, 0.2538, 0.3911]], "relaxed_in": "r²SCAN+rVV10", "before_relaxation": {"source": "a measured one from the Crystallography Open Database", "space_group": "Cc", "cell": {"a": 6.858, "b": 19.607, "c": 8.098, "beta": 95.32}, "sites": [["N", "4a", 0, 0.0174, 0], ["N", "4a", 0.0478, 0.0401, 0.3977], ["N", "4a", 0.1609, 0.1724, 0.4767], ["N", "4a", 0.1934, 0.2263, 0.3599], ["H", "4a", 0.0508, 0.03, 0.3012], ["H", "4a", 0.08, 0.3199, 0.3094], ["H", "4a", 0.0858, 0.2997, 0.5013], ["H", "4a", 0.0959, 0.1139, 0.0374], ["H", "4a", 0.1105, 0.0875, 0.8519], ["H", "4a", 0.1598, 0.19, 0.5662], ["H", "4a", 0.209, 0.4995, 0.9856], ["H", "4a", 0.2652, 0.0617, 0.9987], ["H", "4a", 0.2651, 0.4226, 0.5244], ["H", "4a", 0.2726, 0.4521, 0.3409], ["H", "4a", 0.3008, 0.389, 0.0822], ["H", "4a", 0.3268, 0.348, 0.7582], ["H", "4a", 0.3588, 0.047, 0.6192], ["H", "4a", 0.4146, 0.2904, 0.3192], ["H", "4a", 0.4239, 0.2331, 0.8697], ["H", "4a", 0.4268, 0.087, 0.3092], ["H", "4a", 0.4289, 0.2609, 0.5042], ["H", "4a", 0.4852, 0.2136, 0.3547], ["Ga", "4a", 0.308, 0.0838, 0.4571], ["Ga", "4a", 0.3997, 0.3742, 0.928], ["C", "4a", 0.0596, 0.2829, 0.3874], ["C", "4a", 0.1286, 0.0749, 0.9695], ["C", "4a", 0.2946, 0.4628, 0.4593], ["C", "4a", 0.3976, 0.2498, 0.3867]]}}, "notes_on_the_results": {"notes": ["DFT reaches this structure both by itself and after a learned potential has taken the relaxation's first steps. No distortion of lower symmetry was looked for, except any that an order of spins or orbitals brings, so the crystal may be unstable against one.", "Its volume ends 8% smaller than in the measured structure from which it began. The calculation leaves out thermal and zero-point expansion.", "The strongest bonds, judged by their lengths, form separate Ga₂C₄N₄H₁₈ groups, and the shortest contact between those is N–H at 2.08 Å. Between atoms other than H it is N–N at 3.09 Å.", "The formation energy is relative to N₂ molecules, H₂ molecules, α-Ga and graphite.", "The relaxed crystal is itself among the listed phases, and the Materials Project or the COD lists a sample in its space group.", "No moments survive from a start with parallel spins.", "The band gap is indirect, from Γ to a point near k = (0.19, 0.56, 0.02). At their nearest, the two edges' k-points lie 0.25 Å⁻¹ apart. The least direct gap lies at a point near k = (0.17, 0.51, −0.01). Here k is in the reciprocal axes of the conventional cell."]}, "run_times": {"relaxation_and_ground_state": ["The learned potential PET-MAD, first guess at the structure, which DFT may not use (56 atoms): 35 s on 4 vCPUs (AMD EPYC).", "r²SCAN+rVV10 single point, 2 runs (56 atoms, 20 k-points, spin-polarised): 14 to 17 s each on 16 vCPUs (AMD EPYC).", "r²SCAN+rVV10 relaxation, 4 runs (56 atoms): from 13 s (10 k-points, 7 steps) to 41 s (20 k-points, 12 steps) on 16 vCPUs (AMD EPYC), summing to 99 s.", "r²SCAN+rVV10 single point with band energies, 3 runs (56 atoms, 24 k-points): from 14 s (bands at 15 k-points) to 27 s (bands at 65 k-points) on 16 vCPUs (AMD EPYC), summing to 57 s.", "Together these used 52 vCPU-minutes."]}}